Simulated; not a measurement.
{"formula": "Ba2Au3Ga", "space_group": "Fmmm", "property": "optical response and colour of a metal", "method": {"name": "r²SCAN", "program": "dft", "known_error": "In our tests on 21 metals, its reflectance near 633 nm missed the measured one by 4 percentage points in the median, but by 19 to 28 in copper, TiN and AuAl₂, and in an earlier test by 38 in VN."}, "notes": ["The spectrum is that of independent particles, without local fields or spin–orbit coupling. The free electrons' damping isn't calculated, but taken as 0.1 eV. The transitions between bands are smeared by 0.1 eV, and their lifetimes, which would smooth peaks and dips, are left out.", "A reflectance is a flat surface's at normal incidence, and the colour is that of its mirror reflection in daylight. They and ε are means over polarisations. The film is free-standing and has that mean ε, and the sunlight is AM1.5G. The sphere is far smaller than the wavelength, and a value for a range is a mean over photon energy.", "r²SCAN puts the filled d bands of Au too high, so any transitions from them begin too low, in a true metal by some tenths of an eV.", "The lowest plasmon is taken as the first energy at which ε₁ rises through zero with an ε₂ under 2, or under 5 if that zero is sharp. The strongest peak of energy loss can lie far higher."], "values": {"unscreened_plasma_energy_of_free_electrons_eV": 3.27, "least_unscreened_plasma_energy_over_polarisations_eV": 2.46, "polarisation_of_plasmon_and_onset": "along c", "lowest_plasmon_eV": 7.3, "interband_onset_eV": null, "reflectance_percent": {"450 nm": 50, "550 nm": 56, "633 nm": 54, "650 nm": 55}, "permittivity_at_633_nm": {"ε1": -5.9, "ε2": 13}, "interband_ε2": {"0.5 eV": 54, "0.75 eV": 29, "1 eV": 20, "1.25 eV": 18, "1.5 eV": 19, "2 eV": 13, "3 eV": 3.8, "5 eV": 6.0}, "plasmonic_quality_−ε1/ε2_at_633_nm": 0.45, "colour_CIELAB": {"L*": 79, "a*": -3, "b*": 5, "C*": 6}, "sunlight_absorbed_by_an_opaque_piece_percent": 42, "daylight_through_a_10_nm_film_percent": 39, "width_of_hyperbolic_range_eV": 0.0, "absorption_of_a_small_sphere_in_water_um2_per_um3": {"400 to 700 nm": 34, "700 to 1350 nm": 8.2}, "mean_interband_ε2_from_800_to_2500_nm": 25}, "structure": {"cell": {"a": 8.865, "b": 9.476, "c": 16.211}, "sites": [["Ba", "8f", 0.25, 0.25, 0.25], ["Ba", "8g", 0.2408, 0, 0], ["Au", "8i", 0, 0, 0.1734], ["Au", "16m", 0, 0.2361, 0.413], ["Ga", "8i", 0, 0, 0.3335]], "relaxed_in": "r²SCAN", "starting_structure": "a calculated one from the Alexandria database"}, "ground_state": {"method": "r²SCAN", "program": "dft", "energy_above_hull_meV_per_atom": 44, "magnetic_order": "none"}, "notes_on_the_results": {"notes": ["The free electrons' plasma energy is 3.27 eV (2.5 along a, 3.3 along b and 3.9 along c). The plasmon is given for light polarised along c, where the crystal conducts best. That polarisation's ε₁ first rises through zero at 3.59 eV, but with an ε₂ of 3.9 that is too damped to count as a plasmon. With such a loss a zero counts only if its width is under a fifth of its energy, and this one's width is 1.45 eV. The lowest zero that is sharp, or has little loss, is the plasmon at 7.30 eV. By axis, the lowest plasmons are: 6.62 eV (a zero at 2.24 eV is too damped) along a, 7.28 eV (a zero at 3.36 eV is too damped) along b and 7.30 eV (a zero at 3.59 eV is too damped) along c.", "Up to 8 eV, the mean ε₂ of the transitions between bands has local peaks of 6.6 at 4.7 eV and 2.7 at 7.7 eV. For light polarised along c, the ε₂ of the transitions between bands is already over 1 at 0.3 eV, the lowest energy that is looked at, so no onset is given. A clear window, in which it stays under 1 just above the plasmon, is looked for only where the plasmon lies under 5 eV.", "At 633 nm, by axis, ε is −0.79 + 6.5i along a, −9.0 + 16i along b and −8.1 + 17i along c. Depending on the polarisation, it reflects 38% along a, 63% along b and 62% along c, a contrast of 26 points by the unrounded values.", "Between 0.5 and 5 eV, a small sphere of it in water absorbs with its most prominent peak at 3.08 eV, where its cross-section for each volume is 73 μm² per μm³ and ε is −3.2 + 3.4i for the polarisation that absorbs most. The sphere's plasmon needs ε₁ near −3.5 and a small ε₂.", "From 2.25 eV to 3.58 eV, ε₁ is negative for one polarisation and positive for another, and that is the widest of several such stretches. But to count as hyperbolic it has to be larger in size than ε₂ in both, and no such range is 0.05 eV wide. Within that stretch it comes nearest at 3.21 eV, where ε is 1.7 + 3.1i along a, −1.2 + 3.2i along b and −1.8 + 3.2i along c.", "The remaining notes are on the crystal's structure and ground state.", "Another structure of this formula, one from Alexandria in space group Pmm2, lies 15 meV per atom below the crystal."]}, "run_times": {"this_property": ["r²SCAN single point with independent-particle optics (12 atoms, 192 k-points, 48-point k-mesh for the optics, 205 bands, k·p interpolation between the k-points): 5.1 min on 4 vCPUs (Intel Xeon)."]}}